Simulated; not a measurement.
{"formula": "SrBi2O6", "space_group": "P-31m", "property": "lattice thermal conductivity", "of": {"temperature_K": 300}, "method": {"name": "the phonons' Boltzmann equation with three-phonon, four-phonon and isotope scattering, and wave-like tunnelling between branches, on forces from r²SCAN", "program": "The DFT code, phono3py 4.13 and FourPhonon 1.3, with our own scripts for the force constants", "known_error": "In our test of r²SCAN near 300 K on 44 crystals that are bonded in three dimensions, it lay typically 13% above single crystals' measured values and 50% above polycrystals', and one in ten was off by a factor of 2."}, "notes": ["The conductivity is a mean over directions, for the perfect lattice as it is at 0 K, whether or not that survives to this temperature.", "The force constants were fitted to the forces in 100 randomly displaced supercells, with Born charges found by perturbation theory with r²SCAN.", "The strongest bonds set the cubic forces' share, which says little of a loosely held atom.", "The carriers' medians are weighted by the heat that each mode carries, and that of the free path needn't be the product of the other two. These medians follow whichever modes still carry the heat, so more scattering can raise them.", "Branches are counted from the lowest at each wavevector.", "The phonons' mesh has 1,331 wavevectors, and a listed mode's share of the heat is that of all its equivalent wavevectors together. The modes nearest Γ also stand for the longer waves that the mesh misses, so their shares, and those of the lowest frequencies, depend on the mesh.", "Tunnelling between branches is in the conductivity, and is left out of the shares of the heat and of the medians. Tunnelling isn't calculated again for any figure in grains, with one isotope or without four-phonon scattering.", "The grains' walls are taken to scatter every phonon.", "Wavevectors q are in the reciprocal axes of the conventional cell.", "The vibrations are calculated without spin–orbit coupling, which can shift them with such heavy atoms.", "The remaining notes are on the crystal's structure and ground state.", "The gap in r²SCAN is typically 20 to 30% too narrow, by our tests."], "caution": "The crystal's structure or ground state is in some doubt; see the notes after the results.", "values": {"conductivity_W_per_m_K": 6.0, "conductivity_by_axis_W_per_m_K": {"a": 7.2, "b": 7.2, "c": 3.6}, "isotopically_pure_conductivity_W_per_m_K": 6.0, "conductivity_in_100_nm_grains_W_per_m_K": 3.9, "lattice_thermal_diffusivity_mm2_per_s": 2.9, "isochoric_heat_capacity_MJ_per_m3_K": 2.07, "heat_carriers": {"median_free_path_nm": 40, "median_speed_km_per_s": 2.2, "median_lifetime_ps": 16, "percent_of_heat_capacity_that_carries_half_the_heat": 1.4}, "frequency_below_which_heat_is_carried_cm-1": {"50%": 54, "90%": 161}, "percent_of_heat_by_frequency_cm-1": {"0 to 25": 15, "25 to 50": 32, "50 to 75": 22, "75 to 100": 14, "100 to 125": 4, "125 to 150": 3, "150 to 175": 2, "175 to 200": 1, "200 to 225": 2, "225 to 250": 1, "over 250": 5}, "percent_of_heat_by_branch": {"1": 24, "2": 18, "3": 32, "4": 9, "5": 2, "6": 2, "7 to 27": 13}, "modes_that_carry_the_most_heat": [{"branch": 3, "at": "q = (1/11, 0, 0)", "equivalent_wavevectors": 6, "frequency_cm-1": 32, "speed_km_per_s": 5.0, "lifetime_ps": 67, "percent_of_heat": 6.7}, {"branch": 1, "at": "q = (1/11, 0, 1/11)", "equivalent_wavevectors": 12, "frequency_cm-1": 19, "speed_km_per_s": 2.2, "lifetime_ps": 110, "percent_of_heat": 3.6}, {"branch": 1, "at": "q = (1/11, 0, 0)", "equivalent_wavevectors": 6, "frequency_cm-1": 13, "speed_km_per_s": 2.0, "lifetime_ps": 200, "percent_of_heat": 3.2}, {"branch": 3, "at": "q = (1/11, 0, 1/11)", "equivalent_wavevectors": 12, "frequency_cm-1": 37, "speed_km_per_s": 4.5, "lifetime_ps": 22, "percent_of_heat": 3.0}, {"branch": 2, "at": "q = (1/11, 0, 1/11)", "equivalent_wavevectors": 12, "frequency_cm-1": 19, "speed_km_per_s": 2.6, "lifetime_ps": 58, "percent_of_heat": 2.7}, {"branch": 3, "at": "q = (0, 0, 1/11)", "equivalent_wavevectors": 2, "frequency_cm-1": 19, "speed_km_per_s": 3.3, "lifetime_ps": 160, "percent_of_heat": 2.4}, {"branch": 3, "at": "q = (1/11, 1/11, 0)", "equivalent_wavevectors": 6, "frequency_cm-1": 55, "speed_km_per_s": 4.9, "lifetime_ps": 30, "percent_of_heat": 2.1}, {"branch": 3, "at": "q = (2/11, 0, 1/11)", "equivalent_wavevectors": 12, "frequency_cm-1": 64, "speed_km_per_s": 4.4, "lifetime_ps": 18, "percent_of_heat": 1.9}], "heat_capacity_weighted_anharmonic_linewidth_percent_of_frequency": 1.3, "cubic_forces_at_classical_thermal_displacements_percent_of_harmonic": 15, "four_phonon_percent_of_heat_carrying_phonons_scattering": 5, "tunnelling_percent_of_conductivity": 3}, "structure": {"cell": {"a": 5.571, "c": 5.369}, "sites": [["Sr", "1a", 0, 0, 0], ["Bi", "2d", "1/3", "2/3", 0.5], ["O", "6k", 0.3706, 0, 0.2831]], "relaxed_in": "r²SCAN", "starting_structure": "a measured one from the Crystallography Open Database"}, "ground_state": {"method": "r²SCAN", "program": "dft", "energy_above_hull_meV_per_atom": 21, "magnetic_order": "none"}, "notes_on_the_results": {"notes": ["The conductivity would be 6% higher without four-phonon scattering, and 1% higher in the relaxation-time approximation.", "Our own correction for the longest sound waves, which phono3py's mesh samples poorly, gives 10% of the conductivity.", "A separate calculation of its harmonic spectrum, by frozen waves, found no imaginary mode at its own wavevectors.", "The remaining notes are on the crystal's structure and ground state.", "Learned potentials relaxed some other structures of this formula and put them higher, and DFT didn't calculate them, so one may still be lower."]}, "run_times": {"this_property": ["Drawing of randomly displaced supercells: 1 s on 4 vCPUs (AMD EPYC).", "r²SCAN single point, 66 runs: from 6 s (45 atoms, 9 k-points) to 18 s (45 atoms, 18 k-points) on 16 vCPUs (AMD EPYC), summing to 11 min.", "r²SCAN single point, 38 runs: from 9 s (27 atoms, 18 k-points) to 26 s (36 atoms, 12 k-points) on 4 vCPUs (AMD EPYC), summing to 9.4 min.", "r²SCAN DFPT permittivity and Born charges with their ground state (9 atoms, 5×5×5 k-mesh, 5×5×5 k-mesh for the density and further k-points of its own for the field's response): 9 s on 16 vCPUs (AMD EPYC).", "phono3py and FourPhonon, phonon Boltzmann transport with three-phonon scattering and randomly sampled four-phonon processes, after a fit of force constants to given forces (9 atoms, 1,331 three-phonon q-points): 3.9 min on 16 vCPUs (AMD EPYC).", "Together these used 4.7 vCPU-hours."]}}